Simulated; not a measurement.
{"material": "amorphous Ta₅₄Ga₂₅Zr₂₁ oxide", "family": "optical oxide films and glasses", "design": {"base": "Ta", "second": "Zr", "second_percent": 21, "third": "Ga", "third_percent": 25, "fourth": null, "fourth_percent": 0}, "nominal_atomic_percent": {"Ga": 7.95, "O": 68.2, "Ta": 17.17, "Zr": 6.68}, "method": "One cell of this glass, which learned potentials quenched from the melt and DFT then relaxed. One cell's values scatter about the glass's. Springs kept the hot anions from pairing. So fast a quench leaves more disorder than a real glass has, and the composition may really crystallise or unmix. VASP then calculated the cells in r²SCAN+rVV10 at one k-point, without spin. A cell counts as relaxed if no force is over 0.15 eV/Å. A learned potential proposes how the ions follow a strain or a field, and directions in which it slides are pinned. That can leave one cell's modulus a fifth too high. The moduli are Voigt's averages, an upper bound. Neighbours are counted within 1.32 times the cation's usual distance to its three nearest anions, and their means are over the cations. The mean bond length averages each kind of bond's median. The formation energy is from the elements' crystals and molecules, whose runs had their own cutoff and k-meshes, with no correction. The electrons' responses are plain r²SCAN's. The spectrum is of independent electrons on a finer mesh, with the empty bands raised by HSE06's shift. Tauc's line is fitted where α is 30,000 to 200,000 per cm, and no gap is given where it ends well below the cells' lowest transitions. The index is at 633 nm, from ε∞ in a finite field, with that spectrum's dispersion.", "check_against_measurements": {"summary": "Against measurements on dense films and bulk glasses of oxides and oxynitrides, this method's mean error, and its root-mean-square error in a change, were: density 1% low and 5% (45 cases); Young's modulus 18% low and 21% (29 cases); index 1% high and 3% (34 cases); dielectric constant κ 3% low and 37% (76 cases); Tauc gap 13% low and 23% (31 cases, and 1 with no value). Over amorphous materials of all sorts, they were 1% high and 2% for 50 bond lengths, and 1% high and 13% for 53 coordination numbers. No formation energy or thermal conductivity was compared.", "properties": {"density": {"bar": "met", "least_change_taken_as_resolved": "12%"}, "Young's modulus": {"bar": "missed, with an error in a change of 21% (23% among films), against a bar of 11% and 64% for predicting no change", "least_change_taken_as_resolved": "26%"}, "refractive index": {"bar": "missed, with an error in a change of 4.1% among films, against a bar of 3.5% and 19% for predicting no change", "least_change_taken_as_resolved": "7%"}, "dielectric constant κ": {"bar": "missed, with an error in a change of 37% (45% among films), against a bar of 15% and 90% for predicting no change", "least_change_taken_as_resolved": "57%"}, "Tauc gap": {"bar": "missed, with an error in a change of 23%, against a bar of 9% and 39% for predicting no change", "least_change_taken_as_resolved": "26%"}, "mean bond length": {"bar": "missed, with an error in a change of 2.7% among films, against a bar of 2% and 22% for predicting no change", "least_change_taken_as_resolved": "4%"}, "mean coordination number": {"bar": "missed, with an error in a change of 13% (15% among films), against a bar of 10% and 69% for predicting no change", "least_change_taken_as_resolved": "17%"}}}, "atoms_in_the_cell": {"Ga": 9, "O": 70, "Ta": 17, "Zr": 7}, "density_g_per_cm3": 7.04, "youngs_modulus_gpa": 106.988, "mean_coordination": 5.758, "mean_bond_length_angstrom": 1.994, "formation_energy_ev_per_atom": -2.924, "bulk_modulus_gpa": 71.379, "shear_modulus_gpa": 42.789, "failures": [], "structure_from_the_learned_potential": {"cubic_cell_side_angstrom": 10.99, "positions_angstrom": {"Ga": [[6.355, 7.63, 0.71], [6.1, 4.159, 3.515], [10.696, 0.342, 4.366], [6.515, 2.642, 6.057], [0.42, 5.144, 10.041], [5.716, 7.429, 3.73], [10.255, 9.738, 7.295], [4.194, 5.453, 5.187], [1.744, 2.769, 0.75]], "O": [[9.477, 3.607, 2.048], [9.18, 1.265, 4.991], [5.302, 3.938, 9.894], [10.034, 8.84, 9.77], [3.273, 3.079, 10.804], [10.803, 7.982, 6.954], [10.949, 8.279, 3.352], [3.261, 9.533, 9.749], [2.402, 1.581, 6.148], [8.557, 1.298, 1.979], [1.404, 4.588, 8.665], [2.527, 9.88, 3.618], [7.828, 7.656, 10.432], [9.586, 5.711, 9.84], [0.486, 5.515, 3.064], [2.151, 7.484, 8.651], [9.058, 7.095, 4.51], [5.852, 5.868, 0.672], [0.286, 3.8, 0.245], [0.394, 2.072, 4.458], [2.396, 8.991, 6.296], [4.292, 10.586, 7.018], [7.194, 2.704, 4.115], [0.598, 1.36, 0.172], [1.248, 3.713, 5.954], [8.408, 6.879, 7.338], [9.682, 4.64, 4.896], [6.657, 9.057, 6.531], [5.328, 3.442, 2.002], [0.027, 2.237, 7.71], [3.52, 6.028, 6.864], [0.266, 10.584, 5.944], [9.29, 0.347, 10.525], [6.54, 9.592, 0.453], [6.465, 5.276, 7.946], [4.997, 9.068, 3.972], [6.62, 0.775, 5.672], [0.182, 10.82, 2.665], [0.736, 6.123, 5.838], [8.101, 3.11, 6.916], [2.31, 7.532, 1.853], [8.61, 10.031, 3.802], [3.72, 3.671, 7.863], [6.209, 10.209, 9.079], [0.692, 10.43, 8.443], [9.382, 8.975, 1.199], [0.718, 6.852, 10.781], [2.697, 1.463, 8.648], [8.6, 3.165, 9.993], [4.958, 0.997, 10.408], [1.351, 9.331, 0.474], [4.818, 5.863, 3.352], [5.269, 7.444, 8.435], [5.399, 3.965, 5.314], [7.086, 7.852, 2.518], [3.767, 1.281, 4.089], [9.424, 6.577, 1.709], [3.958, 10.595, 1.412], [2.942, 4.323, 4.193], [2.892, 4.912, 1.588], [5.866, 6.7, 5.485], [5.738, 1.801, 7.851], [2.004, 2.417, 2.49], [8.604, 10.174, 7.961], [4.484, 8.16, 0.334], [6.123, 0.311, 2.952], [9.908, 4.81, 7.33], [3.48, 6.023, 10.326], [2.785, 6.89, 4.664], [7.55, 5.234, 3.211]], "Ta": [[8.972, 8.424, 2.978], [4.556, 4.513, 0.727], [2.245, 5.975, 3.046], [7.76, 0.974, 3.59], [1.739, 3.056, 7.611], [2.641, 7.784, 10.548], [6.564, 7.268, 7.118], [4.356, 10.67, 3.254], [4.397, 2.312, 9.18], [9.702, 7.322, 10.919], [1.252, 9.275, 2.468], [1.975, 7.283, 6.722], [9.903, 6.374, 6.121], [9.386, 5.104, 3.03], [4.818, 10.116, 10.727], [6.071, 10.753, 7.184], [2.273, 2.541, 4.32]], "Zr": [[9.635, 2.316, 0.445], [2.22, 10.847, 7.088], [8.102, 9.811, 9.934], [4.483, 5.503, 8.627], [8.283, 4.455, 8.499], [10.092, 2.928, 6.003], [0.211, 10.591, 10.341]]}}, "structure_relaxed_by_dft": {"cubic_cell_side_angstrom": 10.881, "positions_angstrom": {"Ga": [[6.279, 7.653, 0.676], [6.025, 4.032, 3.425], [10.578, 0.197, 4.419], [6.385, 2.636, 6.097], [0.427, 5.116, 9.888], [5.896, 7.087, 3.526], [10.151, 9.602, 7.419], [4.128, 5.347, 5.04], [1.726, 2.835, 0.828]], "O": [[8.972, 3.784, 1.843], [9.106, 1.242, 5.086], [5.226, 4.051, 9.854], [9.817, 8.806, 9.497], [3.246, 3.096, 10.703], [10.723, 7.808, 6.964], [0.111, 8.114, 3.314], [3.241, 9.545, 9.51], [2.372, 1.482, 6.217], [8.711, 1.306, 2.044], [1.61, 4.597, 8.644], [2.63, 9.717, 3.744], [7.707, 7.642, 10.277], [9.477, 5.668, 9.676], [0.294, 5.356, 2.938], [2.318, 7.262, 8.516], [8.991, 7.052, 4.387], [5.819, 5.896, 0.758], [0.223, 3.825, 0.265], [0.422, 1.941, 4.481], [2.43, 8.885, 6.285], [4.344, 10.498, 6.911], [7.294, 2.788, 3.996], [0.533, 1.402, 0.226], [1.247, 3.632, 5.968], [8.229, 6.732, 7.267], [9.482, 4.564, 4.829], [6.539, 8.87, 6.362], [5.283, 3.319, 1.909], [0.023, 2.26, 7.796], [3.407, 5.87, 6.688], [0.27, 10.418, 6.046], [9.076, 0.43, 10.404], [6.468, 9.599, 0.45], [6.212, 5.171, 7.764], [5.077, 8.774, 3.676], [6.569, 0.816, 5.548], [0.314, 10.647, 2.683], [0.676, 6.037, 5.579], [8.017, 3.143, 6.832], [2.299, 7.362, 1.798], [8.781, 9.985, 3.811], [3.749, 3.586, 7.759], [6.043, 10.124, 8.965], [0.678, 10.337, 8.577], [9.576, 8.993, 1.072], [0.686, 6.877, 10.573], [2.774, 1.429, 8.683], [8.376, 3.186, 9.83], [5.073, 1.109, 10.452], [1.495, 9.266, 0.479], [4.645, 5.701, 3.154], [5.115, 7.347, 8.363], [5.258, 3.798, 5.174], [7.195, 7.937, 2.401], [3.83, 1.201, 4.144], [9.286, 6.591, 1.632], [3.873, 10.509, 1.444], [2.789, 4.253, 4.155], [2.677, 4.701, 1.603], [5.702, 6.537, 5.349], [5.772, 1.797, 7.814], [2.033, 2.236, 2.506], [8.369, 10.163, 7.782], [4.417, 8.181, 0.281], [6.191, 0.282, 2.923], [9.86, 4.767, 7.275], [3.4, 5.989, 10.419], [2.711, 6.856, 4.568], [7.243, 5.455, 3.292]], "Ta": [[9.054, 8.394, 2.882], [4.475, 4.56, 0.8], [2.068, 5.847, 3.013], [7.781, 1.021, 3.605], [1.774, 2.95, 7.61], [2.614, 7.776, 10.396], [6.366, 7.081, 7.012], [4.434, 10.471, 3.244], [4.454, 2.355, 9.166], [9.587, 7.286, 10.714], [1.437, 9.153, 2.489], [1.932, 7.168, 6.517], [9.776, 6.274, 6.05], [9.135, 5.14, 3.001], [4.743, 10.127, 10.588], [6.15, 10.594, 7.046], [2.302, 2.4, 4.329]], "Zr": [[9.462, 2.386, 0.398], [2.29, 10.653, 7.242], [7.93, 9.791, 9.792], [4.129, 5.505, 8.564], [8.095, 4.488, 8.379], [10.031, 2.879, 6.002], [0.095, 10.48, 10.486]]}}, "run_times": ["melt and quench on the learned potential PET-MAD-S 1.6 (with VASP's single points, to correct its pressure), 6 runs (98 to 104 atoms): 7,670 to 9,859 s each on 4 vCPUs (AMD EPYC).", "r²SCAN+rVV10 relaxation in VASP, 6 runs (98 to 104 atoms): 1,188 to 1,939 s each on 16 vCPUs (AMD EPYC, Intel Xeon).", "r²SCAN response to a field in VASP, 4 runs (101 to 104 atoms): 2,840 to 3,669 s each on 16 vCPUs (AMD EPYC).", "r²SCAN+rVV10 force constants in VASP, 4 runs (101 to 104 atoms): 1,334 to 1,664 s each on 16 vCPUs (AMD EPYC).", "r²SCAN+rVV10 elastic constants in VASP, 6 runs (98 to 104 atoms): 1,469 to 2,691 s each on 16 vCPUs (AMD EPYC, Intel Xeon).", "HSE06 levels in VASP, 4 runs (101 to 104 atoms): 306 to 417 s each on 16 vCPUs (AMD EPYC, Intel Xeon).", "r²SCAN optical spectrum in VASP, 4 runs (101 to 104 atoms): 675 to 1,784 s each on 16 vCPUs (AMD EPYC, Intel Xeon)."]}